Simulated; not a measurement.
{"formula": "ZrTaIr2", "space_group": "Amm2", "property": "orbital make-up of the electronic states", "method": {"name": "r²SCAN, with Löwdin's projections of the states", "program": "our DFT code", "known_error": "In our tests on 61 crystals, our DFT code and VASP agreed within 0.05 eV on a centre and 1 point on a share nine times in ten, but another choice of orbitals often changes a share by 10 to 60% of itself, and typically moves a centre by 0.1 eV, or by 0.3 for an early metal's d and 0.7 for a metal's p."}, "notes": ["Our DFT code projects the states on free atoms' orbitals, made orthogonal by Löwdin's method, and our own script averages over energy, so counts and shares are approximate.", "A shell's centre is the mean energy of the middle 80% of its filled states, over all its element's atoms, and its marks are the means around their 10% and 90% points. Its count includes its share of the bonds, so a formally empty shell has one too.", "Energies are from the Fermi level, and states are counted down to −12 eV, or −17 for Zr 4d and Ta 5d. A shell may have gaps between its marks, so its centre is a mean and needn't be a level. Weight in a distant band can pull a mark far out, and the centre too.", "Densities of states are of both spins, and are converged to about 5%, except beside narrow peaks and in dips. Those at the Fermi level are averaged over about 0.1 eV, so beside a steep edge they take in its tail.", "The rest of the states lies in shells that aren't named, such as most elements' outer s, or in no orbital, as between the atoms. Most metals' empty p shells aren't projected on, so their neighbours' counts and shares take in part of that weight.", "These states are calculated without spin–orbit coupling, which would split Ir 5d and Ta 5d."], "values": {"filled_shells": {"Zr 4d": {"electrons_per_atom": 3.0, "centre_eV": -3.01, "lower_mark_eV": -5.4, "upper_mark_eV": -0.5}, "Ta 5d": {"electrons_per_atom": 3.8, "centre_eV": -2.96, "lower_mark_eV": -5.5, "upper_mark_eV": -0.5}, "Ir 5d": {"electrons_per_atom": 7.9, "centre_eV": -3.35, "lower_mark_eV": -5.2, "upper_mark_eV": -1.6}}, "states_at_the_fermi_level_per_eV_per_atom": 0.56, "mean_states_per_eV_per_atom_in_ranges_from_the_fermi_level": {"−1.5 to 0 eV": 0.61, "−0.3 to 0 eV": 0.61, "0 to 0.3 eV": 0.47, "0 to 1.5 eV": 0.6}, "shares_at_the_fermi_level_percent": {"Ta 5d": 32, "Zr 4d": 27, "Ir 5d": 23, "the rest": 18}, "states_at_the_fermi_level_per_eV_per_atom_of_its_element": {"Zr 4d": 0.62, "Ta 5d": 0.71, "Ir 5d": 0.26}}, "structure": {"cell": {"a": 4.378, "b": 3.091, "c": 10.212}, "sites": [["Zr", "2a", 0, 0, 0], ["Ta", "2b", 0.5, 0, 0.2885], ["Ir", "2a", 0, 0, 0.7394], ["Ir", "2b", 0.5, 0, 0.5535]], "relaxed_in": "r²SCAN", "starting_structure": "a calculated one from the Alexandria database"}, "ground_state": {"method": "r²SCAN", "program": "our DFT code", "energy_above_hull_meV_per_atom": 38, "magnetic_order": "none"}, "notes_on_the_results": {"notes": ["Within 1.5 eV of the Fermi level the density of states, per eV and atom and averaged over about 0.1 eV, is highest (0.94) at +1.45 eV. Within 1.5 eV of the Fermi level it is lowest (0.44) at +0.50 eV.", "The remaining notes are on the crystal's structure and ground state.", "The crystal's relaxation began in space group Pm with 4 atoms in the primitive cell, and ended within 0.03 Å of the higher symmetry of space group Amm2."]}, "run_times": {"this_property": ["Our DFT code, r²SCAN single point with density of states (4 atoms, 1,152 k-points, 7,260-point k-mesh for the density of states): 25 s on 16 vCPUs (AMD EPYC)."]}}